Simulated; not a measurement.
{"step": "NH3* + I* → NH2* + HI*", "face": "IrAl(110)", "about": "Part of a network of reactions for the thermal atomic layer deposition of IrAl on itself. The slab was cut from the crystal at rev-vdW-DF2's lattice (a = 3.006 Å), and is 6.5 Å thick, with its lowest 50% of atoms held and Al and Ir outermost. In rev-vdW-DF2 it had the lowest surface energy, by only 1 to 3%, of 8 endings of 5 low-index faces that aren't polar, each in its smallest cell, at chemical potentials midway between those of the film's equilibria with its two neighbouring solids. In rev-vdW-DF2's tests of this slab with Cl, CO and an adatom, a finer k-mesh than the energies' moved an energy of adsorption by up to 0.04 eV (2.2%), a wider cell (where the site was the same) by 0.02 eV (1.0%), and more held layers by 0.08 eV (4.1%), where the percentages are of those energies' mean size.", "method": "Plane-wave PAW DFT in our DFT code. rev-vdW-DF2 made the structures and vibrations, from starts that learned potentials proposed, and r²SCAN+rVV10, optB88-vdW and RPBE are single points on those structures. optB88-vdW is close kin to rev-vdW-DF2, so their agreement shows little, and RPBE has no dispersion, so it binds large fragments too weakly. A star marks what is adsorbed. Each fragment is alone in its cell on a clean face, where a film that grows is crowded and rough. Energies are electronic, with no zero-point energy unless they say so. The slab is Al32Ir32, with its lowest 32 atoms held, in a cell of 1.02 nm² by 22.5 Å, with a dipole correction. Its k-mesh is 2×2 shifted for structures and 3×3 for energies, which are extrapolated from a Gaussian smearing of 0.2 eV. Each energy had a search for lower electronic states. rev-vdW-DF2's also tested for a magnet, and the other methods have spin only where it found one. Wavenumbers are with the slab held still, so by the reduced mass the stretch of a bond to one of its atoms is too low, by up to about half where that atom is much the lighter. Reactants and products are each at their lowest found, and apart, from runs that aren't among those timed here. Atoms count as bonded within 1.22 times the sum of their covalent radii plus 0.1 Å, and hollows of different stacking aren't told apart.", "search": "The learned potential PET-MAD began 18 scans and 40 guesses with the bonds half made, and refined the lowest, which it also tried at 24 other places. Another learned potential climbed from 32 copies of the lowest tops. DFT tried 2 of the lowest paths, and a lower one may exist. Moves between sites and conformers are taken to be faster than the step. One calculator jumped between all these structures, which is the likely cause of any warning on its trajectory's energy.", "known_errors": ["Against 15 barriers of small molecules on Ru, Rh, Ir and NiAl, derived from measurements (three are those of functionals that match molecular beams, one of them RPBE), the mean absolute error was 0.41 eV (46% of the mean size) in rev-vdW-DF2, 0.50 (55%) in r²SCAN+rVV10, 0.35 (39%) in optB88-vdW and 0.16 (18%) in RPBE. On average rev-vdW-DF2 put the 7 from the gas 0.56 eV (77%) too low, the 5 splittings on the surface 0.29 eV (31%) too low and the 3 recombinations 0.28 eV (22%) too high. In rev-vdW-DF2, 29 differences between them of over 0.2 eV (0.87 on average) were 58% off, and 86% had the right sign. So rev-vdW-DF2 missed our pass mark (0.2 eV and 25%, with differences under 50% off and 85% right in sign). RPBE met it. Trends between faces are barely tested. No measured case had a halogen, a precursor or a large ligand, or was on Mo or a silicide.", "A random 162 steps were searched again on PET-MAD alone, about three times as hard and from another seed. In rev-vdW-DF2 its top was over 0.1 eV lower (about 14% of a typical barrier) in 24, and that much higher in 11. Only 10 of the lower ones were converged saddles that lead to the products, and those were at most 0.5 eV lower.", "As a test of the program alone, VASP made r²SCAN+rVV10 single points on the same structures for 1099 steps of smaller fragments without spin. Its barriers differed from our DFT code's by a mean 0.004 eV (0.6% of their mean size), and by at most 0.03."], "outcome": "The top is a saddle that was converged on DFT's forces, with a negative curvature along its mode. DFT relaxations from its two sides gave the structures before and after it. Those could stop at 0.05 eV/Å, so either may be a shelf and no true minimum.", "top_above_the_reactants_eV": {"rev-vdW-DF2": 1.72, "r²SCAN+rVV10": 1.85, "optB88-vdW": 1.67, "RPBE": 1.84, "range": "0.18 eV, 10% of their mean size (0.18 eV without RPBE)"}, "reaction_energy_eV": {"rev-vdW-DF2": 1.59, "r²SCAN+rVV10": 1.74, "optB88-vdW": 1.52, "RPBE": 1.67, "range": "0.22 eV, 13% of their mean size (0.22 eV without RPBE)", "signs": "agree"}, "rates": {"about": "By transition-state theory, at kT/h over the highest in free energy of the top and the two sides, with no tunnelling, diffusion or count of equivalent paths. Where two fragments meet, a constant is per site, and is to be multiplied by both coverages. The adsorbate's atoms vibrate harmonically on a rigid slab, with imaginary modes and those under 50 cm⁻¹ raised to that, which understates the entropy of what is loosely bound.", "°C": [200, 300, 400], "forward": {"rev-vdW-DF2_zero_point_change_to_the_top_eV": -0.19, "rev-vdW-DF2_prefactor_over_the_top_at_300_°C_per_s": "4.9e+11", "log10_rate_constant_per_s": {"rev-vdW-DF2": [-4.7, -1.8, 0.2], "r²SCAN+rVV10": [-6.0, -2.9, -0.7], "optB88-vdW": [-4.0, -1.3, 0.7], "RPBE": [-5.9, -2.9, -0.7], "range": [2.0, 1.6, 1.4], "range_without_RPBE": [2.0, 1.6, 1.4]}}, "backward": {"rev-vdW-DF2_zero_point_change_to_the_top_eV": -0.03, "rev-vdW-DF2_prefactor_over_the_top_at_300_°C_per_s": "2.2e+12", "log10_rate_constant_per_s": {"rev-vdW-DF2": [11.3, 11.5, 11.6], "r²SCAN+rVV10": [11.5, 11.6, 11.7], "optB88-vdW": [11.1, 11.3, 11.5], "RPBE": [10.8, 11.1, 11.3], "range": [0.7, 0.5, 0.4], "range_without_RPBE": [0.4, 0.3, 0.2]}}}, "in_rev-vdW-DF2": {"apart": {"NH3*": "N to 1 Ir", "I*": "I to 1 Al and 2 Ir", "HI*": "I to 1 Ir", "NH2*": "N to 1 Al and 1 Ir"}, "along_the_path": {"before": {"eV_against_the_top_on_the_structures_mesh": -1.77, "parting_N1–H4_Å": 1.03, "forming_H4–I5_Å": 3.01, "bonded": "N to 1 Al; I to 1 Al and 2 Ir"}, "top": {"eV_against_the_top_on_the_structures_mesh": 0.0, "parting_N1–H4_Å": 1.81, "forming_H4–I5_Å": 1.73, "bonded": "N to 1 Al and 1 Ir; I to 1 Ir"}, "after": {"eV_against_the_top_on_the_structures_mesh": -0.11, "parting_N1–H4_Å": 3.67, "forming_H4–I5_Å": 1.66, "bonded": "N to 1 Al and 1 Ir; I to 1 Ir"}}, "at_the_top": {"bonds_to_the_slab_Å": {"N1–Al(s)": [1.99], "N1–Ir(s)": [2.35], "I5–Ir(s)": [2.73]}, "own_bonds_Å": {"N1–H2": 1.03, "N1–H3": 1.02, "H4–I5": 1.73}, "bader_charge_e": -0.41, "bader_charges_e": {"N1": -1.27, "H2": 0.36, "H3": 0.37, "H4": 0.07, "I5": 0.07}, "work_function_eV": {"clean": 5.22, "with_it": 4.37}, "d_band_centre_of_the_bonded_atoms_when_clean_eV": -1.69, "largest_move_of_a_slab_atom_Å": 0.14, "wavenumbers_cm-1": "227i 33 74 103 191 376 456 611 620 737 837 1403 1487 3325 3427", "structure_Å": "N1 0.00 0.00 1.61; H2 -0.26 -0.83 2.16; H3 -0.26 0.84 2.13; H4 1.64 0.00 2.39; I5 3.36 0.07 2.57; Al(s) 1.10 0.05 -0.04; Ir(s) -1.51 0.17 -0.18; Ir(s) 3.72 0.04 -0.14"}}, "run_times": ["a search for a fragment's poses with the learned potential PET-MAD (68 atoms): 61 s on 16 vCPUs (AMD EPYC).", "a search for a step's saddles with the learned potential PET-MAD (69 atoms): 689 s on 16 vCPUs (AMD EPYC).", "rev-vdW-DF2 search for a saddle and its ends in our DFT code, with the learned potential PET-MAD choosing the steps (69 atoms): 343 s on 16 vCPUs (AMD EPYC).", "rev-vdW-DF2 relaxation of a slab in our DFT code (64 atoms): 18 s on 16 vCPUs (AMD EPYC).", "rev-vdW-DF2 single point on a slab in our DFT code, with a search for lower electronic states, 3 runs (64 to 69 atoms): 18 to 369 s each on 16 vCPUs (AMD EPYC, Intel Xeon).", "r²SCAN+rVV10 single point on a slab in our DFT code, with a search for lower electronic states, 2 runs (64 to 69 atoms): 67 to 142 s each on 16 vCPUs (AMD EPYC).", "optB88-vdW single point on a slab in our DFT code, with a search for lower electronic states, 2 runs (64 to 69 atoms): 24 to 28 s each on 16 vCPUs (AMD EPYC).", "RPBE single point on a slab in our DFT code, with a search for lower electronic states, 2 runs (64 to 69 atoms): 18 to 98 s each on 16 vCPUs (AMD EPYC, Intel Xeon).", "searches for saddles and their ends with a learned potential, and not DFT (69 atoms): 7 s on one shared H100.", "rev-vdW-DF2 force constants of an adsorbate by finite differences in our DFT code (69 atoms): 468 s on 16 vCPUs (Intel Xeon)."]}